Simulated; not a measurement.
{"formula": "Li3Ag5F8", "space_group": "R-3m", "property": "effective masses", "method": {"name": "r²SCAN without spin–orbit coupling or phonons, as the bare bands' conductivity masses, averaged over each edge's carriers at 300 K", "program": "The DFT code and BoltzTraP2 26.3.1"}, "notes": ["A carrier's mass is the harmonic mean over directions.", "The distance to the next band is the least at one k-point, among the states within 0.1 eV of the edge.", "Spin–orbit coupling splits a degenerate valence top, and can make the holes' density-of-states mass lighter.", "The remaining notes are on the crystal's structure and ground state.", "r²SCAN puts Cu's and Ag's filled d levels too high, so such a compound's gap is typically 1 to 2 eV too narrow, and can close."], "caution": "Some of these results are doubtful; see the notes after them.", "structure": {"cell": {"a": 6.324, "c": 17.01}, "sites": [["Li", "9d", 0.5, 0, 0.5], ["Ag", "3a", 0, 0, 0], ["Ag", "3b", 0, 0, 0.5], ["Ag", "9e", 0.5, 0, 0], ["F", "6c", 0, 0, 0.2414], ["F", "18h", 0.1459, 0.8541, 0.1025]], "relaxed_in": "r²SCAN", "starting_structure": "a calculated one from the Alexandria database"}, "values": {"electron_mass_mₑ": 0.6, "electron_masses_by_direction_mₑ": {"in the ab plane": 0.62, "along c": 0.56}, "electron_density_of_states_mass_mₑ": 0.6, "effective_density_of_conduction_states_at_300_K_per_cm3": 1.2e+19, "conduction_bottom_at": "Γ", "distance_to_the_next_conduction_band_eV": 3.62, "hole_mass_mₑ": 1.6, "hole_masses_by_direction_mₑ": {"in the ab plane": 1.6, "along c": 1.6}, "hole_density_of_states_mass_mₑ": 8.6, "effective_density_of_valence_states_at_300_K_per_cm3": 6.4e+20, "valence_top_at": "Γ", "distance_to_the_next_valence_band_eV": 0.0}, "ground_state": {"method": "r²SCAN", "program": "dft", "energy_above_hull_meV_per_atom": 71, "magnetic_order": "none"}, "notes_on_the_results": {"notes": ["Two bands meet at the valence top, to within 5 meV.", "The gap of these bands, 0.12 eV, is well under HSE06's with spin–orbit coupling, 1.34, so their edges may be other states than the real ones, or have other shapes."], "on_the_method": {"known_error": "These bands' gap is far from HSE06's, which our tests don't cover, and a light band's mass can then be off by a factor of two or more."}}, "run_times": {"this_property": ["r²SCAN single point with band energies, 3 runs (16 atoms, 5×5×5 k-mesh): from 9 s (bands at 1 k-point) to 26 s (bands at 40 k-points) on 4 vCPUs (Intel Xeon), summing to 48 s.", "r²SCAN single point with band energies, 4 runs (16 atoms, 5×5×5 k-mesh): from 13 s to 21 s (both of those: bands at 320 k-points) on 16 vCPUs (Intel Xeon), summing to 68 s.", "BoltzTraP2, band interpolation and Boltzmann transport (16 atoms, 3 bands, 520 irreducible k-points): 23 s on 4 vCPUs (Intel Xeon).", "Together these used 23 vCPU-minutes."]}}